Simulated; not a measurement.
{"formula": "Sb2AsTe", "space_group": "R-3m", "property": "phonon-limited electrical resistivity", "method": {"name": "Harmonic phonons and their coupling to the electrons by linear response in PBEsol, with spin–orbit coupling, and then the Boltzmann equation, whose result our own script scales to the converged plasma energy", "program": "dft", "known_error": "In our tests on 16 heavy metals it gave 0.6 to 1.3 times the measured resistivities, and typically 0.85 times."}, "notes": ["The mesh of phonons stands for a supercell 12 Å wide. The electrons' smearing of 0.4 eV, with which the phonons were calculated, can hide a weak charge-density wave. For the sums over the Fermi surface, the phonons and their coupling were interpolated onto a much denser mesh.", "The resistivity that is given without an axis is the inverse of the conductivity's mean over directions, the mean free path is a mean too, and the plasma energy a root mean square.", "In our tests on 19 superconductors, which were without spin–orbit coupling, λ in PBEsol missed the value inferred from experiment by a factor of 1.4 on average.", "It's in PBEsol since we don't run r²SCAN's linear response with spin–orbit coupling."], "caution": "Some of these results are doubtful; see the notes after them.", "values": {"resistivity_300K_microohm_cm": 19, "resistivity_by_axis_300K_microohm_cm": {"a": 19, "c": 18}, "resistivity_rise_300K_percent_per_K": 0.34, "resistivity_77K_microohm_cm": 4.1, "resistivity_of_8nm_wire_along_best_of_three_axes_300K_microohm_cm": 29, "current_weighted_mean_free_path_300K_nm": 4.3, "drude_lifetime_300K_fs": 3.2, "electronic_thermal_conductivity_by_wiedemann_franz_300K_W_per_m_K": 39, "plasma_energy_eV": 9.0, "plasma_energy_by_axis_eV": {"a": 9.0, "c": 9.0}, "root_mean_square_fermi_speed_1e6_m_per_s": 1.17, "states_of_both_spins_at_fermi_level_per_eV_per_atom": 0.6, "electron_phonon_coupling_lambda": 1.09, "transport_electron_phonon_coupling": 1.32, "phonon_energy_below_which_half_of_the_transport_coupling_lies_meV": 9.5, "phonon_energy_below_which_half_of_the_resistivity_at_77K_lies_meV": 9.2}, "structure": {"cell": {"a": 4.245, "c": 21.021}, "sites": [["Sb", "6c", 0, 0, 0.2587], ["As", "3a", 0, 0, 0], ["Te", "3b", 0, 0, 0.5]], "relaxed_in": "r²SCAN+rVV10", "starting_structure": "a calculated one from the Alexandria database"}, "ground_state": {"method": "r²SCAN+rVV10", "program": "dft", "energy_above_hull_meV_per_atom": 106, "magnetic_order": "none"}, "notes_on_the_results": {"notes": ["A separate calculation in r²SCAN, without spin–orbit coupling, found an imaginary harmonic phonon, of 6.2i meV. So the crystal may distort, or its softest phonons may depend much on the method or the meshes, and these values may be well off.", "The values aren't for the structure given, but for the one to which it relaxes again in PBEsol without dispersion forces or spin–orbit coupling, where its volume is 1.4% smaller.", "In μΩ cm, the resistivity is 1207 times the transport coupling, λ_tr, over the square of the plasma energy in eV, times 0.99 for how fully 300 K excites the phonons, and times 0.96 for the rest: the current favours the states that scatter least, and the bands change within kT of the Fermi level. The rise with temperature and the value at 77 K are by Ziman's formula, which at 77 K lay 10 to 80% above the full Boltzmann equation in our tests.", "The wire is a square one along a, the best of three directions at right angles, whose walls scatter every electron diffusely. Wires in other directions may differ: in our two tests on cubic metals, they gave up to 7% more in NiAl, and about twice as much in ReO₃.", "The mean free path isn't scaled to the converged plasma energy, and its convergence with the mesh for the Fermi surface wasn't checked. With an eighth of the points on the mesh for the Fermi surface, the resistivity comes out 2% higher, and changes by up to 2% along single directions, and the wire's differs by 1%. The full mesh's density of states is within 3% of the converged one. The phonons' own mesh wasn't refined. At q = (0, 0, 1.5) and q = (0.5, 0, 0.5) in the reciprocal axes of the cell that is given, where a distortion would double the primitive cell, the phonons are merely interpolated, so an instability there could be missed."]}, "run_times": {"this_property": ["PBEsol single point (4 atoms, 108 k-points): 5 s on 4 vCPUs (Intel Xeon).", "PBEsol relaxation, 2 runs (4 atoms, 392 k-points): 10 s (2 steps) and 19 s (8 steps) on 4 vCPUs (Intel Xeon).", "PBEsol relaxation (4 atoms, 2,048 k-points, 11 steps): 10 s on 16 vCPUs (AMD EPYC).", "PBEsol+SOC DFPT electron–phonon coupling with its ground state, Boltzmann resistivity and Eliashberg equations (4 atoms, 432 k-points, 16-point q-mesh, 8,192-point fine k- and q-mesh): 13 min on 60 vCPUs (Intel Xeon).", "Together these used 13 vCPU-hours."]}}